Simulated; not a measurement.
{"formula": "Fe3AuAl4", "space_group": "P4/mmm", "property": "relaxed structure and formation energy", "method": {"name": "r²SCAN", "program": "dft", "known_error": "On magnetic metals in our tests, it missed measured formation enthalpies by 0.08 eV per atom and volumes by 2% on average. Its competing phases and elements may have used any of our builds. Put on one zero, their energies agreed within 0.13 meV per atom in nine of ten, but about one magnetic run in fifty ended in another state."}, "notes": ["A learned potential took the relaxation's first steps, and DFT finished it. No distortion of lower symmetry was looked for, except any that an order of spins or orbitals brings, so the crystal may be unstable against one.", "The values with spin–orbit coupling rest on a further run, with no atom moved and the spins started along c. All the others leave it out.", "The hull is built from a list of measured and predicted phases of these elements, in the same method. Most of those were relaxed by a learned potential and then loosely by DFT, which in a few left the potential's cell as it was.", "In our tests the cohesive energies of 22 transition metals missed by 0.4 eV per atom on average, and a compound carries its elements' errors in proportion.", "The states at the Fermi level are averaged over about 0.1 eV.", "A label such as Fe1 counts that element's sites, in the structure's order.", "The formation energy is relative to ferromagnetic bcc Fe, fcc Au and fcc Al.", "Our list of phases has no other structure of this formula, so none was compared.", "r²SCAN puts the magnetic metals Cr, Fe and Co too low in energy beside many of their compounds, so one that has been made can seem unstable, most of all where that element is among its competing phases. In our tests, the formation energies of CoSb, Co₂P, Zr₂Co, HfCo₂, FeGe, FeSi and Cr₃Si lay about 0.1 to 0.2 eV per atom above measured ones, but those of Pt's alloys with Cr or Fe (CrPt₃, FePt, FePt₃ and Fe₃Pt) lay about as far below.", "r²SCAN can give a metal moments that are too large, or that the real one lacks, and can choose the wrong order."], "caution": "Some of these results are doubtful; see the notes after them.", "structure": {"cell": {"a": 4.108, "c": 6.222}, "sites": [["Fe", "1a", 0, 0, 0], ["Fe", "1b", 0, 0, 0.5], ["Fe", "1c", 0.5, 0.5, 0], ["Au", "1d", 0.5, 0.5, 0.5], ["Al", "4i", 0, 0.5, 0.2206]], "relaxed_in": "r²SCAN", "before_relaxation": {"source": "a calculated one from the Alexandria database", "space_group": "P4/mmm", "cell": {"a": 4.11, "c": 6.065}, "sites": [["Fe", "1a", 0, 0, 0], ["Fe", "1b", 0, 0, 0.5], ["Fe", "1c", 0.5, 0.5, 0], ["Au", "1d", 0.5, 0.5, 0.5], ["Al", "4i", 0, 0.5, 0.226]]}}, "values": {"formation_energy_eV_per_atom": -0.242, "energy_above_hull_meV_per_atom": 85, "cohesive_energy_eV_per_atom": 4.21, "band_gap_eV": 0.0, "states_at_fermi_level_per_eV_per_atom": 0.61, "unenhanced_sommerfeld_coefficient_mJ_per_K2_per_mol_of_atoms": 1.44, "density_g_per_cm3": 7.47, "volume_Å3_per_atom": 13.13, "magnetic_order": "ferrimagnetic", "kind_of_order_is_decided_in_this_method": true, "net_moment_μB_per_formula_unit": 1.87, "formation_energy_with_spin_orbit_eV_per_atom": -0.251, "band_gap_with_spin_orbit_eV": 0.0, "states_at_fermi_level_with_spin_orbit_per_eV_per_atom": 0.6, "dimensions_of_bonding": 3, "is_polar": false, "nearest_neighbours_Å": {"Fe–Al": 2.47, "Au–Al": 2.69}, "neighbours": {"Fe1": "8 Al at 2.47 Å and 4 Fe at 2.90 Å", "Fe2": "8 Al at 2.69 Å and 4 Au at 2.90 Å", "Fe3": "8 Al at 2.47 Å and 4 Fe at 2.90 Å", "Au": "8 Al at 2.69 Å and 4 Fe at 2.90 Å", "Al": "6 Fe (4 at 2.47 and 2 at 2.69 Å), 2 Au at 2.69 Å and 5 Al (1 at 2.74 and 4 at 2.90 Å)"}, "lowest_mixture_of_other_formulas": [{"formula": "Fe2Al", "space_group": "P-3m1", "share_of_atoms": 0.45, "formation_energy_eV_per_atom": -0.227, "structure_is_from": "Alexandria"}, {"formula": "AuAl2", "space_group": "Fm-3m", "share_of_atoms": 0.375, "formation_energy_eV_per_atom": -0.483, "structure_is_from": "the Materials Project"}, {"formula": "Fe3Al4", "space_group": "C2/m", "share_of_atoms": 0.175, "formation_energy_eV_per_atom": -0.251, "structure_is_by_analogy": true}], "energy_above_that_mixture_meV_per_atom": 85}, "notes_on_the_results": {"notes": ["Against the structure on which the magnetic orders were first compared, the lowest one's relaxation strains the crystal by up to 1.8%."]}, "run_times": {"relaxation_and_ground_state": ["The learned potential PET-OMat, first guess at the structure, which DFT may not use (8 atoms): 13 s on 4 vCPUs (AMD EPYC).", "r²SCAN single point, 6 runs (8 atoms, spin-polarised): from 25 s to 2.2 min (both of those: 400 k-points, light settings) on 4 vCPUs (AMD EPYC), summing to 5.2 min.", "r²SCAN single point, 2 runs (16 atoms, spin-polarised, light settings): 36 s (256 k-points) and 40 s (192 k-points) on 16 vCPUs (AMD EPYC).", "r²SCAN relaxation, 9 runs (spin-polarised): from 8 s (8 atoms, 288 k-points, 7 steps) to 27 s (16 atoms, 192 k-points, 10 steps) on 16 vCPUs (AMD EPYC), summing to 2.1 min.", "r²SCAN single point, 11 runs: from 8 s (8 atoms, 400 k-points, light settings) to 43 s (16 atoms, 200 k-points, spin-polarised, light settings) on 4 vCPUs (AMD EPYC), summing to 3.0 min.", "r²SCAN single point, 5 runs (16 atoms, spin-polarised, light settings): from 13 s (200 k-points) to 37 s (250 k-points) on 16 vCPUs, summing to 1.8 min.", "r²SCAN single point with band energies (8 atoms, 810 k-points, bands at 205 k-points, spin-polarised): 11 s on 16 vCPUs (AMD EPYC).", "r²SCAN single point with density of states (8 atoms, 245 k-points, 1,960-point k-mesh for the density of states, spin-polarised): 8 s on 16 vCPUs (AMD EPYC).", "r²SCAN+SOC single point with density of states (8 atoms, 245 k-points, 1,960-point k-mesh for the density of states): 19 s on 16 vCPUs (AMD EPYC).", "Together these used 2.1 vCPU-hours."]}}